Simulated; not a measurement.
{"formula": "Pb4ZrTi3O12", "space_group": "I4mm", "property": "Raman spectrum", "method": {"name": "harmonic modes at Γ, from force constants, Born charges and Raman tensors by perturbation theory in r²SCAN, with Placzek's formula for a powder's areas at 532 nm and 300 K, off resonance", "program": "The DFT code, with our own scripts for the modes, their symmetries and their areas", "known_error": "In our tests on 40 insulators, half of 110 measured Raman lines were met within 1.4%, and nine in ten within 7%; the line of largest area was the one that is measured strongest in 8 of 10 crystals (whose spectra we took from memory), and no efficiency was set against a measured one."}, "notes": ["Strongest means of largest area. Widths aren't calculated, and a narrow line may stand taller.", "Only a few kinds of bond are examined in naming a mode's motion, so it may also stretch others.", "The vibrations are calculated without spin–orbit coupling, which can shift them with such heavy atoms.", "The remaining notes are on the crystal's structure and ground state.", "The gap in r²SCAN is typically 20 to 30% too narrow, by our tests."], "caution": "Some of these results are doubtful; see the notes after them.", "values": {"lines_allowed_by_symmetry": 38, "strongest_line_cm-1": 77, "strongest_line_percent_of_area": 13, "strongest_line_efficiency_1e-9_per_cm_per_sr": 620, "total_efficiency_1e-9_per_cm_per_sr": 4600, "lines": [{"frequency_cm-1": 58, "symmetry": "B2", "area_percent_of_strongest": "<1", "kinetic_energy_and_motion": "Pb 100%"}, {"frequency_cm-1": 59, "symmetry": "E", "area_percent_of_strongest": 5, "kinetic_energy_and_motion": "Pb 92%"}, {"frequency_cm-1": 60, "symmetry": "A1", "area_percent_of_strongest": 2, "kinetic_energy_and_motion": "Pb 83%"}, {"frequency_cm-1": 62, "symmetry": "B1", "area_percent_of_strongest": "<1", "kinetic_energy_and_motion": "Pb 86%"}, {"frequency_cm-1": 69, "symmetry": "E", "area_percent_of_strongest": 9, "kinetic_energy_and_motion": "Pb 89%"}, {"frequency_cm-1": 77, "symmetry": "E", "area_percent_of_strongest": 100, "kinetic_energy_and_motion": "O 48%, Pb 33%"}, {"frequency_cm-1": 79, "symmetry": "B2", "area_percent_of_strongest": "<1", "kinetic_energy_and_motion": "Pb 100%"}, {"frequency_cm-1": 106, "symmetry": "E", "area_percent_of_strongest": 7, "kinetic_energy_and_motion": "O 89%"}, {"frequency_cm-1": 155, "symmetry": "E", "area_percent_of_strongest": 90, "kinetic_energy_and_motion": "Ti 78%"}, {"frequency_cm-1": 159, "symmetry": "A1", "area_percent_of_strongest": 53, "kinetic_energy_and_motion": "Pb 34%, O 30%, Zr 23%"}, {"frequency_cm-1": 168, "symmetry": "B1", "area_percent_of_strongest": "<1", "kinetic_energy_and_motion": "Ti 45%, O 43%"}, {"frequency_cm-1": 185, "symmetry": "A1", "area_percent_of_strongest": 47, "kinetic_energy_and_motion": "Zr 35%, O 30%, Ti 20%"}, {"frequency_cm-1": 195, "symmetry": "E", "area_percent_of_strongest": 3, "kinetic_energy_and_motion": "O 92%"}, {"frequency_cm-1": 207, "symmetry": "E", "area_percent_of_strongest": 96, "kinetic_energy_and_motion": "O 45%, Zr 37%, Ti 16%"}, {"frequency_cm-1": 227, "symmetry": "A1", "area_percent_of_strongest": "<1", "kinetic_energy_and_motion": "Ti 52%, O 41%"}, {"frequency_cm-1": 259, "symmetry": "E", "area_percent_of_strongest": 26, "kinetic_energy_and_motion": "O 89%"}, {"frequency_cm-1": 274, "symmetry": "E", "area_percent_of_strongest": 25, "kinetic_energy_and_motion": "O 92%"}, {"frequency_cm-1": 286, "symmetry": "E", "area_percent_of_strongest": 18, "kinetic_energy_and_motion": "O 78%, Ti 21%"}, {"frequency_cm-1": 287, "symmetry": "B1", "area_percent_of_strongest": 64, "kinetic_energy_and_motion": "O 100%"}, {"frequency_cm-1": 299, "symmetry": "E", "area_percent_of_strongest": 2, "kinetic_energy_and_motion": "O 93%"}, {"frequency_cm-1": 316, "symmetry": "B2", "area_percent_of_strongest": "<1", "kinetic_energy_and_motion": "O 100%"}, {"frequency_cm-1": 320, "symmetry": "A1", "area_percent_of_strongest": 4, "kinetic_energy_and_motion": "O 77%, Ti 20%"}, {"frequency_cm-1": 322, "symmetry": "B1", "area_percent_of_strongest": "<1", "kinetic_energy_and_motion": "O 89%"}, {"frequency_cm-1": 372, "symmetry": "A1", "area_percent_of_strongest": 4, "kinetic_energy_and_motion": "O 66%, Ti 31%"}, {"frequency_cm-1": 387, "symmetry": "E", "area_percent_of_strongest": 4, "kinetic_energy_and_motion": "Ti 59%, O 26%"}, {"frequency_cm-1": 415, "symmetry": "E", "area_percent_of_strongest": 3, "kinetic_energy_and_motion": "Ti 58%, O 35%"}, {"frequency_cm-1": 418, "symmetry": "E", "area_percent_of_strongest": 4, "kinetic_energy_and_motion": "O 91%"}, {"frequency_cm-1": 450, "symmetry": "B1", "area_percent_of_strongest": "<1", "kinetic_energy_and_motion": "O 99%; stretches Ti–O"}, {"frequency_cm-1": 452, "symmetry": "E", "area_percent_of_strongest": 35, "kinetic_energy_and_motion": "O 95%; stretches Ti–O"}, {"frequency_cm-1": 467, "symmetry": "B2", "area_percent_of_strongest": "<1", "kinetic_energy_and_motion": "O 100%"}, {"frequency_cm-1": 534, "symmetry": "E", "area_percent_of_strongest": 52, "kinetic_energy_and_motion": "O 93%; stretches Ti–O"}, {"frequency_cm-1": 560, "symmetry": "A1", "area_percent_of_strongest": 26, "kinetic_energy_and_motion": "O 87%"}, {"frequency_cm-1": 612, "symmetry": "A1", "area_percent_of_strongest": 14, "kinetic_energy_and_motion": "O 86%; stretches Ti–O"}, {"frequency_cm-1": 647, "symmetry": "B1", "area_percent_of_strongest": "<1", "kinetic_energy_and_motion": "O 84%, Ti 16%; stretches Ti–O"}, {"frequency_cm-1": 713, "symmetry": "A1", "area_percent_of_strongest": 21, "kinetic_energy_and_motion": "O 79%, Ti 21%; stretches Ti–O"}, {"frequency_cm-1": 760, "symmetry": "A1", "area_percent_of_strongest": 3, "kinetic_energy_and_motion": "O 95%; stretches Ti–O"}, {"frequency_cm-1": 798, "symmetry": "A1", "area_percent_of_strongest": 20, "kinetic_energy_and_motion": "O 92%; stretches Ti–O"}, {"frequency_cm-1": 830, "symmetry": "B1", "area_percent_of_strongest": "<1", "kinetic_energy_and_motion": "O 82%, Ti 17%; stretches Ti–O"}], "optical_modes_by_where_symmetry_allows_them": {"Raman": "7B1 + 4B2", "Raman and infrared": "11A1 + 16E", "neither Raman nor infrared": "3A2"}, "mean_electronic_permittivity": 5.93}, "structure": {"cell": {"a": 7.869, "c": 8.669}, "sites": [["Pb", "8c", 0.241, 0.241, 0], ["Zr", "2a", 0, 0, 0.2853], ["Ti", "2a", 0, 0, 0.7703], ["Ti", "4b", 0, 0.5, 0.2744], ["O", "2a", 0, 0, 0.0594], ["O", "2a", 0, 0, 0.5675], ["O", "4b", 0, 0.5, 0.0734], ["O", "8d", 0.2482, 0, 0.8185], ["O", "8d", 0.2601, 0, 0.3261]], "relaxed_in": "r²SCAN", "starting_structure": "an ordered model of a disordered alloy, made by putting other elements into a structure from the Materials Project or the Crystallography Open Database and relaxing it with the learned potential PET-OMat"}, "ground_state": {"method": "r²SCAN", "program": "dft", "energy_above_hull_meV_per_atom": 17, "magnetic_order": "none"}, "notes_on_the_results": {"notes": ["The line at 207 cm⁻¹ is 96% as strong as the strongest, so a small error could make them change places.", "With a least direct gap of only 2.42 eV in r²SCAN, the Raman strengths are rough, and in our test a gap of 1.2 eV gave ZnO the wrong strongest line. They grow fast as a gap narrows, so any error in the gap shows in them, and a laser of 2.33 eV that is near the real gap, or above it, gives other strengths, by resonance.", "Polar modes are given at their transverse frequencies, with only the Raman area that is scattered within about 15 cm⁻¹ of those. Their longitudinal and oblique waves scatter at other frequencies, up to 835 cm⁻¹, and are left out of the lines, the total and the shares.", "A separate calculation of its harmonic spectrum, by frozen waves, found no imaginary mode at its own wavevectors."]}, "run_times": {"this_property": ["r²SCAN DFPT Γ-point phonons, permittivity and Born charges with their ground state (20 atoms, 75 k-points, further k-points of its own for the field's response): 69 s on 16 vCPUs (AMD EPYC).", "r²SCAN DFPT Γ-point phonons with their ground state (20 atoms, 6×6×6 k-mesh): 2.3 min on 16 vCPUs (AMD EPYC).", "r²SCAN DFPT Raman tensors and χ⁽²⁾ with their ground state (20 atoms, 4×4×4 k-mesh, further k-points of its own for the field's response): 2.0 min on 16 vCPUs (AMD EPYC).", "Together these used 88 vCPU-minutes."]}}